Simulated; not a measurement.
{"material": "amorphous SiO₂/largely crystalline HfO₂ with an oxide layer of 50% Ge and 50% Li, at 3.6×10¹⁴ cations/cm²", "family": "thinner and thicker dipole layers between amorphous silica and largely crystalline hafnia", "design": {"dopant": "Li", "codopant": "Ge", "share": 50, "cations": 4}, "added_cations_1e14_per_cm2": {"Ge": 1.81, "Li": 1.81}, "method": "Learned potentials made this structure. NEP89 quenched the two films, and PET-MAD relaxed them, and then, with every mass set to 25 u, melted the middle of the stack at 5000 K, held it at 3200 K for 4.5 ps, cooled it to 1400 K in 9 ps and then to 100 K, and relaxed it. r²SCAN at 500 eV (PAW, Γ point, dipole correction) then relaxed it for up to 12 steps, towards 0.12 eV/Å. Atoms tagged 0 stayed where the potentials put them, and those tagged 2 moved as one body. The undoped stacks' and crystalline oxides' values were calculated beforehand in the DFT code, with the same PAW files. A threshold shift is the vacuum step of a blank, which is the same stack with a layer of HfO₂, less this stack's. The blank's layer has as many cations as this one. What HSE06 adds to the blank is taken from a blank with eight. No cell was tested for whether bonds still join the silica to the hafnia.", "check_against_measurements": "At this dose the method failed its check. With La, Al and Y, mean shifts from the blank were 0.165 V off, where predicting no shift gives 0.166, though the three came out in the measured order. From the stack with no layer, which wasn't the check's zero, they were 0.05 V off. The measured values were interpolated or scaled from other doses, and the other elements and quantities are unchecked at this one. No measured shift was compared for Ge. No measured shift was compared for Li.", "limits": "There is no silicon channel, gate metal or fixed charge, and the layer was put at the interface by hand. The potentials have no explicit long-range electrostatics. PET-MAD's energies favour large dipoles more than r²SCAN's do, so it probably exaggerates differences between layers. The slab's free faces can set its gap. The melt's height is fixed by an assumed volume for each oxide, which the added thickness mostly repeats.", "note": "This is one small glass. Its step scatters from glass to glass by 0.6 to 1.2 V, depending on the layer, so only the mean of many is a prediction. A state's shares are as the DFT code divides it among the atoms, and another division would give other shares.", "zero_of_the_shifts": "The blank only adds HfO₂ to HfO₂, which should shift nothing, yet its vacuum step lies 0.21 ± 0.05 V from that of the stack with no layer, for an unknown cause. So the zero of these shifts is unsure by about that much, and those from the blank were mostly more negative than the measured ones.", "threshold_shift_of_all_cells_V": {"mean": -0.476, "standard_error": 0.076, "cells": 126, "mean_from_the_stack_with_no_layer": -0.257}, "r2SCAN": {"vacuum_step_hafnia_less_silica_eV": -1.321, "slab_gap_eV": 4.056, "highest_filled_state_shares": {"O": 0.93, "Si": 0.01, "Hf": 0.05, "Ge": 0.0, "Li": 0.01}, "lowest_empty_state_shares": {"O": 0.39, "Si": 0.0, "Hf": 0.6, "Ge": 0.0, "Li": 0.0}, "threshold_shift_V": -0.599, "largest_force_left_eV_per_angstrom": 0.11, "dopants": {"Ge": {"effective_coordination_number": 3.94, "oxygen_bond_angstrom": 1.744, "share_of_its_oxygens_on_Si": 0.38, "share_of_its_oxygens_on_Hf": 0.62}, "Li": {"effective_coordination_number": 3.52, "oxygen_bond_angstrom": 2.042, "share_of_its_oxygens_on_Si": 0.25, "share_of_its_oxygens_on_Hf": 0.88}}, "Si_O_Si_bridges": 43, "oxygens_on_one_Si": 10, "O_O_bonds": 0}, "structure_from_the_learned_potentials": {"cell_angstrom": [10.5, 10.5, 27.0], "elements": "O O O O O O O O Si O Si O O O Si O Si O O Si O Si O O Si Si Si O O O Si O O O Si O Si O O O Si O O O O O O O O Si Si Si Si O Si O O O O Si O O Si O Si O Si O O O Si Si Hf O O Hf Hf O O O O Hf O O O O O Hf O Hf O O O O Hf O O Hf O Hf O Hf O O O O O O Hf O O O O Hf Hf Hf O Hf O O Hf O O O Hf O Hf O O O Hf Hf O O Hf O Hf O O O Hf O Hf O Ge O O O O Li Ge O Li", "tags": "001010101101101100101000000111100101010101101000101000101111001110101011212122221212212111121121211212122211222212112122112122122122112111121211111111111", "positions_angstrom": [[5.346, 7.885, 5.39], [6.791, 5.822, 5.791], [5.911, 0.362, 9.94], [0.037, 2.566, 6.606], [6.267, 6.468, 11.759], [3.437, 4.273, 8.025], [8.67, 5.484, 12.038], [1.665, 0.792, 5.638], [4.604, 1.087, 10.483], [7.291, 1.289, 12.358], [1.586, 2.216, 6.4], [7.28, 4.881, 9.86], [0.354, 9.021, 10.922], [2.336, 8.826, 7.136], [7.166, 10.175, 9.192], [2.091, 3.222, 10.229], [7.77, 0.373, 6.238], [4.191, 5.452, 5.766], [6.621, 3.861, 12.259], [1.474, 7.513, 7.613], [4.836, 1.957, 11.804], [8.383, 5.905, 6.06], [7.542, 0.557, 7.834], [5.347, 9.317, 7.586], [9.937, 8.491, 5.85], [5.214, 8.133, 8.701], [2.143, 9.734, 5.775], [0.151, 3.712, 11.84], [4.73, 8.631, 12.647], [4.261, 8.086, 9.942], [0.466, 10.291, 11.942], [5.153, 6.782, 7.786], [8.458, 3.424, 7.925], [1.956, 2.344, 13.054], [2.932, 2.97, 8.84], [3.573, 10.379, 10.917], [5.375, 6.476, 6.188], [7.376, 9.081, 12.222], [8.534, 5.994, 7.685], [2.511, 7.947, 11.677], [9.028, 3.075, 6.427], [5.08, 5.467, 14.818], [9.855, 4.936, 9.687], [8.937, 9.77, 5.939], [0.538, 6.375, 11.492], [9.098, 7.178, 5.313], [3.725, 9.862, 5.334], [1.899, 6.135, 6.833], [8.369, 10.459, 10.252], [8.52, 4.809, 8.795], [8.082, 10.477, 11.859], [2.922, 4.879, 6.594], [5.168, 9.394, 5.958], [10.449, 7.977, 7.304], [9.178, 9.487, 15.253], [0.84, 8.941, 5.071], [6.773, 8.558, 9.235], [1.511, 10.094, 13.165], [9.504, 0.018, 12.628], [1.318, 2.603, 11.576], [6.382, 10.398, 5.525], [2.355, 1.893, 7.786], [1.205, 7.654, 10.773], [4.219, 2.128, 9.335], [6.118, 2.358, 12.684], [8.192, 1.866, 5.73], [3.805, 8.82, 11.321], [2.261, 3.598, 5.802], [1.569, 7.322, 9.221], [8.988, 4.465, 5.575], [10.088, 5.099, 11.286], [7.156, 5.153, 11.464], [4.003, 2.575, 21.504], [2.099, 9.908, 16.312], [2.714, 4.328, 21.874], [8.805, 6.401, 14.856], [1.338, 4.327, 20.404], [0.216, 9.577, 20.108], [7.995, 6.07, 19.914], [7.99, 9.572, 19.913], [3.786, 0.554, 14.77], [4.0, 9.575, 21.505], [7.02, 7.633, 18.037], [5.469, 6.076, 20.106], [5.154, 7.825, 21.925], [6.926, 2.464, 16.301], [2.742, 9.575, 19.922], [5.3, 1.267, 15.939], [9.297, 8.754, 16.83], [0.399, 4.368, 16.139], [9.814, 4.728, 14.529], [7.96, 7.824, 21.866], [6.672, 0.845, 18.309], [3.992, 3.0, 16.273], [1.337, 7.828, 20.406], [7.342, 5.812, 16.157], [2.709, 0.825, 21.876], [5.525, 7.142, 16.449], [1.517, 8.071, 18.19], [4.005, 6.075, 21.502], [1.399, 0.905, 18.356], [6.589, 4.326, 20.399], [1.341, 2.496, 16.078], [10.4, 7.828, 21.929], [5.156, 4.326, 21.927], [2.712, 7.828, 21.877], [7.04, 4.26, 18.362], [1.77, 4.379, 18.189], [9.248, 9.575, 21.497], [2.745, 6.079, 19.921], [0.218, 2.577, 20.108], [5.464, 9.577, 20.109], [4.506, 5.462, 17.308], [9.25, 2.576, 21.498], [1.884, 0.971, 14.575], [0.396, 9.914, 17.393], [5.152, 0.826, 21.929], [2.582, 2.429, 17.771], [7.958, 0.828, 21.862], [10.398, 0.826, 21.926], [3.593, 9.415, 17.656], [9.463, 8.199, 14.319], [7.961, 4.328, 21.875], [9.9, 6.213, 16.594], [6.581, 0.827, 20.397], [7.992, 2.584, 19.914], [7.527, 9.662, 17.587], [0.221, 6.078, 20.113], [10.403, 4.324, 21.928], [9.189, 0.632, 17.807], [1.335, 0.827, 20.404], [9.25, 6.074, 21.5], [9.474, 3.888, 17.514], [6.762, 7.425, 14.443], [6.584, 7.827, 20.396], [5.712, 2.392, 14.213], [2.753, 6.426, 17.793], [4.286, 7.688, 18.407], [4.022, 0.966, 17.636], [2.744, 2.573, 19.922], [8.316, 5.697, 17.888], [5.466, 2.577, 20.108], [8.094, 2.383, 17.836], [5.505, 9.469, 16.727], [6.311, 7.869, 12.824], [0.773, 1.146, 11.085], [10.41, 0.044, 15.403], [7.697, 10.096, 15.522], [3.586, 7.729, 16.112], [3.149, 8.868, 14.608], [3.921, 4.679, 15.771], [2.252, 5.32, 15.856], [6.511, 3.945, 15.116]]}, "structure_after_r2SCAN": {"cell_angstrom": [10.5, 10.5, 27.0], "elements": "O O O O O O O O Si O Si O O O Si O Si O O Si O Si O O Si Si Si O O O Si O O O Si O Si O O O Si O O O O O O O O Si Si Si Si O Si O O O O Si O O Si O Si O Si O O O Si Si Hf O O Hf Hf O O O O Hf O O O O O Hf O Hf O O O O Hf O O Hf O Hf O Hf O O O O O O Hf O O O O Hf Hf Hf O Hf O O Hf O O O Hf O Hf O O O Hf Hf O O Hf O Hf O O O Hf O Hf O Ge O O O O Li Ge O Li", "tags": "001010101101101100101000000111100101010101101000101000101111001110101011212122221212212111121121211212122211222212112122112122122122112111121211111111111", "positions_angstrom": [[5.346, 7.885, 5.39], [6.791, 5.822, 5.791], [5.94, 0.364, 9.892], [0.037, 2.566, 6.606], [6.482, 6.774, 11.712], [3.437, 4.273, 8.025], [8.686, 5.448, 12.072], [1.665, 0.792, 5.638], [4.639, 1.071, 10.458], [7.565, 1.692, 12.009], [1.586, 2.216, 6.4], [7.287, 5.042, 9.822], [0.371, 9.034, 10.886], [2.336, 8.826, 7.136], [7.191, 10.156, 9.175], [2.066, 3.311, 10.166], [7.77, 0.373, 6.238], [4.191, 5.452, 5.766], [6.42, 4.092, 12.064], [1.474, 7.513, 7.613], [4.948, 1.885, 11.795], [8.383, 5.905, 6.06], [7.542, 0.557, 7.834], [5.347, 9.317, 7.586], [9.937, 8.491, 5.85], [5.214, 8.133, 8.701], [2.143, 9.734, 5.775], [0.135, 3.665, 11.808], [4.69, 8.676, 12.633], [4.283, 8.062, 9.952], [0.548, 10.34, 11.849], [5.153, 6.782, 7.786], [8.458, 3.424, 7.925], [2.126, 2.406, 12.875], [2.932, 2.97, 8.84], [3.579, 10.375, 10.837], [5.375, 6.476, 6.188], [7.2, 9.566, 12.297], [8.534, 5.994, 7.685], [2.508, 7.926, 11.65], [9.028, 3.075, 6.427], [5.522, 5.576, 14.557], [9.849, 4.908, 9.694], [8.937, 9.77, 5.939], [0.508, 6.383, 11.483], [9.098, 7.178, 5.313], [3.725, 9.862, 5.334], [1.899, 6.135, 6.833], [8.435, 10.431, 10.186], [8.52, 4.809, 8.795], [8.174, 10.718, 11.762], [2.922, 4.879, 6.594], [5.168, 9.394, 5.958], [10.449, 7.977, 7.304], [9.493, 9.676, 14.943], [0.84, 8.941, 5.071], [6.783, 8.547, 9.225], [1.686, 10.172, 12.981], [9.588, 0.128, 12.559], [1.345, 2.63, 11.483], [6.382, 10.398, 5.525], [2.355, 1.893, 7.786], [1.197, 7.65, 10.757], [4.213, 2.148, 9.363], [6.25, 2.527, 12.48], [8.192, 1.866, 5.73], [3.778, 8.83, 11.291], [2.261, 3.598, 5.802], [1.567, 7.306, 9.214], [8.988, 4.465, 5.575], [10.096, 5.069, 11.288], [7.165, 5.345, 11.415], [4.385, 2.713, 21.201], [2.446, 10.015, 16.05], [3.096, 4.466, 21.571], [9.368, 6.513, 14.615], [1.72, 4.465, 20.101], [0.597, 9.715, 19.804], [8.377, 6.208, 19.61], [8.372, 9.71, 19.61], [4.146, 0.668, 14.574], [4.382, 9.713, 21.201], [7.41, 7.737, 17.719], [5.85, 6.214, 19.803], [5.536, 7.963, 21.622], [7.349, 2.598, 16.029], [3.124, 9.713, 19.618], [5.703, 1.38, 15.726], [9.627, 8.88, 16.494], [0.89, 4.48, 15.904], [10.435, 4.922, 14.241], [8.342, 7.962, 21.562], [7.051, 1.0, 18.01], [4.415, 3.138, 16.074], [1.719, 7.966, 20.103], [7.845, 5.918, 15.771], [3.091, 0.963, 21.572], [5.918, 7.302, 16.165], [1.858, 8.188, 17.911], [4.387, 6.213, 21.199], [1.769, 1.02, 18.058], [6.971, 4.464, 20.096], [1.754, 2.606, 15.812], [10.782, 7.966, 21.626], [5.538, 4.464, 21.623], [3.094, 7.966, 21.574], [7.438, 4.405, 18.049], [2.14, 4.509, 17.886], [9.63, 9.713, 21.194], [3.127, 6.217, 19.617], [0.6, 2.715, 19.805], [5.846, 9.715, 19.806], [4.921, 5.616, 17.047], [9.632, 2.714, 21.194], [2.214, 1.026, 14.377], [0.752, 9.999, 17.134], [5.533, 0.964, 21.625], [2.982, 2.538, 17.502], [8.34, 0.966, 21.558], [10.78, 0.964, 21.622], [3.973, 9.557, 17.405], [9.712, 8.376, 13.996], [8.343, 4.466, 21.571], [10.383, 6.355, 16.351], [6.963, 0.965, 20.093], [8.374, 2.722, 19.61], [7.892, 9.802, 17.303], [0.603, 6.216, 19.81], [10.785, 4.462, 21.624], [9.57, 0.733, 17.558], [1.717, 0.965, 20.101], [9.632, 6.212, 21.196], [9.87, 4.021, 17.203], [6.838, 7.838, 14.404], [6.966, 7.965, 20.092], [6.045, 2.512, 14.042], [3.162, 6.578, 17.505], [4.634, 7.85, 18.19], [4.402, 1.094, 17.419], [3.125, 2.711, 19.619], [8.713, 5.819, 17.575], [5.848, 2.715, 19.805], [8.518, 2.511, 17.542], [5.882, 9.635, 16.511], [6.368, 8.15, 12.79], [0.818, 1.178, 10.958], [10.751, 0.195, 15.16], [8.049, 10.341, 15.269], [3.971, 7.882, 15.88], [3.598, 9.002, 14.386], [4.37, 4.799, 15.524], [2.706, 5.449, 15.576], [6.953, 4.088, 14.89]]}, "run_times": ["melt and quench of 2 cells with the learned potential PET-MAD, 64 runs (153 atoms): 1,897 to 5,195 s each on 4 vCPUs (AMD EPYC, Intel Xeon).", "r²SCAN relaxation, 127 runs (153 atoms): 91 to 842 s each on 16 vCPUs (AMD EPYC, Intel Xeon).", "HSE06 single point, 4 runs (153 atoms): 380 to 517 s each on 16 vCPUs (AMD EPYC)."]}